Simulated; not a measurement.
{"formula": "La4Au2N", "space_group": "Cmce", "property": "electric field gradients and quadrupole couplings", "method": {"name": "r²SCAN", "program": "dft", "known_error": "These runs use's own PAW data, which differ from the ground state's."}, "notes": ["The gradients are for atoms at rest. Vzz is the tensor's principal value of largest size. A coupling is the size of eQVzz/h, for the isotope's tabulated quadrupole moment Q (Stone, IAEA, INDC(NDS)-0833, 2021). A site's number counts its element's sites in the structure's order.", "Spin–orbit coupling is left out, which can move the gradients at and beside Au. In our tests it moved some heavy elements' by next to nothing, and Bi's in Bi₂Se₃ by over half."], "caution": "Some of these results are doubtful; see the notes after them.", "values": {"sites": {"La1": {"Vzz_1e21_V_per_m2": -22.2, "asymmetry": 0.25, "isotope": "139La", "quadrupole_coupling_size_MHz": 111, "highest_NQR_line_MHz": 23.5}, "La2": {"Vzz_1e21_V_per_m2": -14.7, "asymmetry": 0.43, "isotope": "139La", "quadrupole_coupling_size_MHz": 73.4, "highest_NQR_line_MHz": 15.4}, "Au": {"Vzz_1e21_V_per_m2": -25.9, "asymmetry": 0.76, "Vzz_axis": "along a", "isotope": "197Au", "quadrupole_coupling_size_MHz": 343, "highest_NQR_line_MHz": 187}, "N": {"Vzz_1e21_V_per_m2": 0.98, "asymmetry": 0.03, "isotope": "14N", "quadrupole_coupling_size_MHz": 0.485, "highest_NQR_line_MHz": 0.367}}}, "structure": {"cell": {"a": 7.221, "b": 14.675, "c": 7.302}, "sites": [["La", "8e", 0.25, 0.022, 0.25], ["La", "8f", 0, 0.1755, 0.9393], ["Au", "8f", 0, 0.1251, 0.5311], ["N", "4a", 0, 0, 0]], "relaxed_in": "r²SCAN", "starting_structure": "a calculated one from the Alexandria database"}, "ground_state": {"method": "r²SCAN", "program": "dft", "energy_above_hull_meV_per_atom": 40, "magnetic_order": "none"}, "notes_on_the_results": {"notes": ["By Löwdin's projections in the DFT code, Au's d orbitals hold 9.54 electrons, and dxy + dx²−y² − (dxz + dyz)/2 − dz² is −0.02, with z along the axis of Vzz. These counts move charge from anions to cations, so they compare only between sites with like neighbours, and to about 0.03 electron. A positive imbalance makes Vzz more positive, but uneven p orbitals, which aren't counted, often outweigh it.", "The gradient at Au is less sure than the known error says. Those of linear gold(I) were 11 to 38% too small, and those of square-planar gold(III) up to 1.9 mm/s off, most of all where the measured one is near zero.", "At La1, La2 and N, a coarser mesh of k-points may change the gradient by up to a quarter, or by 0.04 × 10²¹ V/m² where it is small."]}, "run_times": {"this_property": ["r²SCAN single point with electric field gradients (14 atoms, 560 k-points): 3.8 min on 4 vCPUs (Intel Xeon).", "r²SCAN single point with electric field gradients on a coarser k-mesh as a check (14 atoms, 300 k-points): 69 s on 4 vCPUs (Intel Xeon).", "r²SCAN single point (14 atoms, 300 k-points): 28 s on 16 vCPUs (AMD EPYC).", "Together these used 27 vCPU-minutes."]}}